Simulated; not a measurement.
{"formula": "Li2Ca2Si5O13", "space_group": "P-1", "property": "effective masses", "method": {"name": "r²SCAN without spin–orbit coupling or phonons, as the bare bands' conductivity masses, averaged over each edge's carriers at 300 K", "program": "The DFT code and BoltzTraP2 26.3.1", "known_error": "We have no test on bands as narrow as its holes', whose masses depend strongly on the functional, and whose real carriers often hop as small polarons, while in our tests the electrons' masses of 12 semiconductors were 8% off HSE06's."}, "notes": ["A carrier's mass is the harmonic mean over directions.", "The distance to the next band is the least at one k-point, among the states within 0.1 eV of the edge.", "A density-of-states mass gives the effective density of states at 300 K, and can lie under the conductivity mass where a band isn't parabolic.", "Values are capped at 50 mₑ. A heavier mass is only rough, and the interpolation's noise can make it far too light.", "Coordinates of k are in the reciprocal axes of the conventional cell.", "The remaining notes are on the crystal's structure and ground state.", "The gap in r²SCAN is typically 20 to 30% too narrow, by our tests."], "structure": {"cell": {"a": 7.506, "b": 7.746, "c": 10.197, "alpha": 83.34, "beta": 68.76, "gamma": 75.87}, "sites": [["Li", "2i", 0.1641, 0.406, 0.248], ["Li", "2i", 0.1808, 0.0759, 0.3646], ["Ca", "2i", 0.0237, 0.1678, 0.105], ["Ca", "2i", 0.4504, 0.8558, 0.8925], ["Si", "2i", 0.1481, 0.2289, 0.7631], ["Si", "2i", 0.2167, 0.6909, 0.5392], ["Si", "2i", 0.2636, 0.7665, 0.2353], ["Si", "2i", 0.3162, 0.4504, 0.9087], ["Si", "2i", 0.3661, 0.2997, 0.4601], ["O", "2i", 0.0267, 0.7629, 0.6691], ["O", "2i", 0.0737, 0.6917, 0.2434], ["O", "2i", 0.1588, 0.059, 0.8682], ["O", "2i", 0.1975, 0.3958, 0.8161], ["O", "2i", 0.2194, 0.8229, 0.3979], ["O", "2i", 0.2198, 0.4961, 0.4935], ["O", "2i", 0.2534, 0.661, 0.9262], ["O", "2i", 0.2786, 0.3283, 0.0515], ["O", "2i", 0.2941, 0.1768, 0.6034], ["O", "2i", 0.2968, 0.9427, 0.1386], ["O", "2i", 0.3497, 0.2232, 0.3282], ["O", "2i", 0.413, 0.6847, 0.5698], ["O", "2i", 0.4478, 0.6, 0.1885]], "relaxed_in": "r²SCAN", "starting_structure": "a calculated one from the Materials Project"}, "values": {"electron_mass_mₑ": 0.54, "electron_masses_by_direction_mₑ": {"at 12° from a": 0.51, "at 14° from the normal to the ac plane": 0.54, "at 7° from the normal to the ab plane": 0.57}, "electron_density_of_states_mass_mₑ": 0.53, "effective_density_of_conduction_states_at_300_K_per_cm3": 9.8e+18, "conduction_bottom_at": "Γ", "distance_to_the_next_conduction_band_eV": 1.1, "hole_mass_mₑ": 30, "hole_masses_by_direction_mₑ": {"at 7° from a": 14, "at 7° from b": 42, "normal to the ab plane": "over 50"}, "hole_density_of_states_mass_mₑ": 14, "effective_density_of_valence_states_at_300_K_per_cm3": 1.3e+21, "valence_top_at": "zone-boundary point k = (0, 0, 0.5)", "distance_to_the_next_valence_band_eV": 0.0}, "ground_state": {"method": "r²SCAN", "program": "dft", "energy_above_hull_meV_per_atom": 5, "magnetic_order": "none"}, "notes_on_the_results": {"notes": ["Holes, whose edge lies at the zone-boundary point k = (0, 0, 0.5): 13.9 mₑ at 7° from a, 42.3 at 7° from b and 220 normal to the ab plane, with a harmonic mean of 30.0. Their density-of-states mass, with all bands and valleys, is 14.1 mₑ. At the edge's own wavevector, the next band lies 0.20 eV lower. Among the states within 0.1 eV of the edge, that vertical distance falls to zero."]}, "run_times": {"this_property": ["r²SCAN single point with band energies, 5 runs (44 atoms, 18 k-points): from 34 s (bands at 62 k-points) to 61 s (bands at 320 k-points) on 16 vCPUs (AMD EPYC), summing to 4.1 min.", "BoltzTraP2, band interpolation and Boltzmann transport (44 atoms, 7 bands, 566 irreducible k-points): 6 s on 4 vCPUs (AMD EPYC).", "Together these used 66 vCPU-minutes."]}}